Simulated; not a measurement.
{"formula": "NdMn12", "space_group": "I-4m2", "property": "orbital make-up of the electronic states", "method": {"name": "r²SCAN, with Löwdin's projections of the states", "program": "our DFT code", "known_error": "In our tests on 61 crystals, our DFT code and VASP agreed within 0.05 eV on a centre and 1 point on a share nine times in ten, but another choice of orbitals often changes a share by 10 to 60% of itself, and typically moves a centre by 0.1 eV, or by 0.3 for an early metal's d and 0.7 for a metal's p."}, "notes": ["Our DFT code projects the states on free atoms' orbitals, made orthogonal by Löwdin's method, and our own script averages over energy, so counts and shares are approximate.", "A shell's centre is the mean energy of the middle 80% of its filled states, over all its element's atoms, and its marks are the means around their 10% and 90% points. Its count includes its share of the bonds, so a formally empty shell has one too.", "Energies are from the Fermi level, and states are counted down to −12 eV, or −17 for Nd 5d. A shell may have gaps between its marks, so its centre is a mean and needn't be a level. Weight in a distant band can pull a mark far out, and the centre too.", "Densities of states are of both spins, and are converged to about 5%, except beside narrow peaks and in dips. Those at the Fermi level are averaged over about 0.1 eV, so beside a steep edge they take in its tail.", "The rest of the states lies in shells that aren't named, such as most elements' outer s, or in no orbital, as between the atoms. Most metals' empty p shells aren't projected on, so their neighbours' counts and shares take in part of that weight.", "The d shell of Nd is wide enough to take in part of the neighbours' states, so its weight in the filled states and at the Fermi level can be too high.", "The remaining notes are on the crystal's structure and ground state.", "Nd is calculated as trivalent, with its 4f electrons held in the core, so their moment and levels are left out. Its PAW file is pslibrary's, regenerated with an added f projector that was set by agreement with VASP.", "r²SCAN can give a metal moments that are too large, or that the real one lacks, and can choose the wrong order.", "r²SCAN's large moments on Mn made several metals' volumes over 5% too large in our tests."], "caution": "The crystal's structure or ground state is in some doubt; see the notes after the results.", "values": {"filled_shells": {"Nd 5d": {"electrons_per_atom": 2.6, "centre_eV": -2.17, "lower_mark_eV": -4.7, "upper_mark_eV": -0.4}, "Mn 3d": {"electrons_per_atom": 5.6, "centre_eV": -3.37, "lower_mark_eV": -4.5, "upper_mark_eV": -1.4}}, "states_at_the_fermi_level_per_eV_per_atom": 0.43, "mean_states_per_eV_per_atom_in_ranges_from_the_fermi_level": {"−1.5 to 0 eV": 0.66, "−0.3 to 0 eV": 0.47, "0 to 0.3 eV": 0.73, "0 to 1.5 eV": 1.25}, "shares_at_the_fermi_level_percent": {"Mn 3d": 67, "Nd 5d": 14, "the rest": 20}, "states_at_the_fermi_level_per_eV_per_atom_of_its_element": {"Nd 5d": 0.79, "Mn 3d": 0.31}}, "structure": {"cell": {"a": 9.167, "c": 5.069}, "sites": [["Nd", "2a", 0, 0, 0], ["Mn", "8h", 0.2455, 0.7455, 0.25], ["Mn", "8i", 0.2306, 0, 0.528], ["Mn", "8i", 0.3533, 0, 0.0384]], "relaxed_in": "r²SCAN", "starting_structure": "a measured one from the Crystallography Open Database"}, "ground_state": {"method": "r²SCAN", "program": "our DFT code", "energy_above_hull_meV_per_atom": 9, "magnetic_order_without_4f_moments": "antiferromagnetic", "kind_of_order_is_decided_in_this_method": false}, "notes_on_the_results": {"notes": ["Within 1.5 eV of the Fermi level the density of states, per eV and atom and averaged over about 0.1 eV, is highest (2.34) at +0.70 eV. Within 1.5 eV of the Fermi level it is lowest (0.36) at +0.35 eV.", "The remaining notes are on the crystal's structure and ground state.", "Its volume ends 18% larger than in the measured structure from which it began, which is beyond the usual error.", "The crystal's relaxation began in space group I4/mmm with 13 atoms in the primitive cell, and didn't keep that symmetry.", "The magnetic order is undecided, since the runs disagree on how the lowest states rank.", "Against the structure on which the magnetic orders were first compared, the lowest one's relaxation strains the crystal by up to 1.8% and shifts atoms by up to 0.20 Å."]}, "run_times": {"this_property": ["Our DFT code, r²SCAN single point with density of states (26 atoms, 112 k-points, 637-point k-mesh for the density of states, spin-polarised): 3.0 min on 16 vCPUs (AMD EPYC)."]}}